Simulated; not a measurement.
{"formula": "La2Ni3PtSi4", "space_group": "P-4m2", "property": "relaxed structure and formation energy", "method": {"name": "r²SCAN", "program": "dft", "known_error": "On alloys and other crystals with few anions or none in our tests, it missed measured formation enthalpies by 0.05 eV per atom and volumes by 1.5% on average. Its competing phases and elements may have used any of our builds. Put on one zero, their energies agreed within 0.13 meV per atom in nine of ten, but about one magnetic run in fifty ended in another state."}, "notes": ["A learned potential took the relaxation's first steps, and DFT finished it. No distortion of lower symmetry was looked for, except any that an order of spins or orbitals brings, so the crystal may be unstable against one.", "The values with spin–orbit coupling rest on a further run, with no atom moved. All the others leave it out.", "The hull is built from a list of measured and predicted phases of these elements, in the same method. Most of those were relaxed by a learned potential and then loosely by DFT, which in a few left the potential's cell as it was.", "In our tests the cohesive energies of 22 transition metals missed by 0.4 eV per atom on average, and a compound carries its elements' errors in proportion.", "The states at the Fermi level are averaged over about 0.1 eV.", "A label such as Ni1 counts that element's sites, in the structure's order.", "The formation energy is relative to double hcp La, ferromagnetic fcc Ni, fcc Pt and diamond Si.", "Our list of phases has no other structure of this formula, so none was compared."], "values": {"formation_energy_eV_per_atom": -0.879, "energy_above_hull_meV_per_atom": 14, "cohesive_energy_eV_per_atom": 5.5, "band_gap_eV": 0.0, "states_at_fermi_level_per_eV_per_atom": 0.59, "unenhanced_sommerfeld_coefficient_mJ_per_K2_per_mol_of_atoms": 1.39, "density_g_per_cm3": 7.64, "volume_Å3_per_atom": 16.55, "magnetic_order": "none", "list_of_orders": [{"order": "parallel spins (0.3 μB on Ni)", "energy_meV_per_magnetic_atom": -3.6}, {"order": "spins opposed in all of the Ni1–Ni1 pairs at 9.86 Å (0.3 μB on Ni)", "energy_meV_per_magnetic_atom": -3.1}, {"order": "no moments", "energy_meV_per_magnetic_atom": 0}], "formation_energy_with_spin_orbit_eV_per_atom": -0.878, "band_gap_with_spin_orbit_eV": 0.0, "states_at_fermi_level_with_spin_orbit_per_eV_per_atom": 0.57, "dimensions_of_bonding": 3, "is_polar": false, "nearest_neighbours_Å": {"Ni–Si": 2.36, "Pt–Si": 2.43, "La–Si": 3.14}, "neighbours": {"La": "8 Si (4 at 3.14 and 4 at 3.15 Å), 6 Ni (4 at 3.14 and 2 at 3.27 Å) and 2 Pt at 3.27 Å", "Ni1": "4 Si at 2.43 Å, 4 Pt at 2.90 Å and 4 La at 3.27 Å", "Ni2": "5 Si (4 at 2.36 and 1 at 2.45 Å) and 4 La at 3.14 Å", "Pt": "4 Si at 2.43 Å, 4 Ni at 2.90 Å and 4 La at 3.27 Å", "Si1 and Si2": "4 Ni at 2.36 Å, 4 Si at 2.90 Å and 4 La at 3.14 Å", "Si3": "3 Ni (2 at 2.43 and 1 at 2.45 Å), 2 Pt at 2.43 Å and 4 La at 3.15 Å"}, "shortest_distances_of_other_pairs_Å": {"Ni–Ni": 3.72}, "lowest_mixture_of_other_formulas": [{"formula": "LaNi5Si3", "space_group": "Cmcm", "share_of_atoms": 0.514, "formation_energy_eV_per_atom": -0.698, "structure_is_from": "Alexandria"}, {"formula": "La2PtSi3", "space_group": "P6/mmm", "share_of_atoms": 0.343, "formation_energy_eV_per_atom": -1.102, "structure_is_from": "our own calculations"}, {"formula": "La2NiPt3Si4", "space_group": "P-4m2", "share_of_atoms": 0.143, "formation_energy_eV_per_atom": -1.093, "structure_is_from": "Alexandria"}], "energy_above_that_mixture_meV_per_atom": 14}, "structure": {"cell": {"a": 4.097, "c": 9.858}, "sites": [["La", "2g", 0, 0.5, 0.2589], ["Ni", "1a", 0, 0, 0], ["Ni", "2g", 0, 0.5, 0.6183], ["Pt", "1b", 0.5, 0.5, 0], ["Si", "1c", 0.5, 0.5, 0.5], ["Si", "1d", 0, 0, 0.5], ["Si", "2g", 0, 0.5, 0.8666]], "relaxed_in": "r²SCAN", "before_relaxation": {"source": "a calculated one from the Alexandria database", "space_group": "P-4m2", "cell": {"a": 4.124, "c": 9.842}, "sites": [["La", "2g", 0, 0.5, 0.2584], ["Ni", "1a", 0, 0, 0], ["Ni", "2g", 0, 0.5, 0.6188], ["Pt", "1b", 0.5, 0.5, 0], ["Si", "1c", 0.5, 0.5, 0.5], ["Si", "1d", 0, 0, 0.5], ["Si", "2g", 0, 0.5, 0.8654]]}}, "notes_on_the_results": {"notes": ["The relaxed crystal is itself among the listed phases, one from Alexandria.", "This is the lowest state found from eight collinear starts. The list's distances and energies, per magnetic atom, are from rougher runs with fewer k-points, on the structure relaxed from parallel spins. The differences below zero are too small for those runs to tell, and the lowest had no final run. The atoms that count as magnetic here are 1/3 of the Ni."]}, "run_times": {"relaxation_and_ground_state": ["The learned potential PET-OMat, first guess at the structure, which DFT may not use (10 atoms): 10 s on 4 vCPUs (AMD EPYC).", "r²SCAN single point, 11 runs: from 9 s (10 atoms, 200 k-points, light settings) to 57 s (20 atoms, 100 k-points, spin-polarised, light settings) on 4 vCPUs (AMD EPYC), summing to 4.1 min.", "r²SCAN single point, 8 runs (spin-polarised): from 20 s (20 atoms, 108 k-points, light settings) to 64 s (20 atoms, 128 k-points, light settings) on 16 vCPUs (AMD EPYC), summing to 4.4 min.", "r²SCAN relaxation (10 atoms, 256 k-points, 5 steps): 11 s on 16 vCPUs (AMD EPYC).", "r²SCAN single point with band energies (10 atoms, 256 k-points, bands at 148 k-points): 12 s on 16 vCPUs (AMD EPYC).", "r²SCAN single point with density of states (10 atoms, 147 k-points, 1,176-point k-mesh for the density of states): 17 s on 4 vCPUs (AMD EPYC).", "r²SCAN+SOC single point with density of states (10 atoms, 147 k-points, 1,176-point k-mesh for the density of states): 28 s on 16 vCPUs (AMD EPYC).", "Together these used 1.7 vCPU-hours."]}}